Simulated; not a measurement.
{"formula": "DyRhBi", "space_group": "P-62m", "property": "electron–phonon coupling and superconductivity", "method": {"name": "An attempt at harmonic phonons and their coupling to the electrons by linear response in r²SCAN, without spin–orbit coupling, and then at the isotropic Eliashberg equations, with an assumed μ* of 0.13, the conventional value (arXiv:cond-mat/9604124), which we take at the phonons' root mean square energy", "program": "our DFT code", "known_error": "In our tests, several metals that have been made had an imaginary phonon in PBEsol, and of the 48 that didn't, three had one in r²SCAN."}, "notes": ["Our DFT code relaxed the crystal again in r²SCAN, where its volume is the same. Linear response gave its harmonic phonons and their coupling to the electrons, on a mesh that stands for a supercell 12 Å wide. The electrons' smearing of 0.4 eV, with which the phonons were calculated, can hide a weak charge-density wave. For the sums over the Fermi surface, the phonons and their coupling were interpolated onto a much denser mesh.", "The 4f moments of Dy, which would break the pairs and could remove any transition, are left out. Spin–orbit coupling is left out, which may matter with Bi.", "The remaining notes are on the crystal's structure and ground state.", "A real form can lie above another if it is made at high pressure or temperature. DFT can also misrank two forms, as r²SCAN puts rutile above anatase, and hcp Co above bcc.", "Dy is calculated as trivalent, with its 4f electrons held in the core, so their moment and levels are left out. Its PAW file is pslibrary's, regenerated with an added f projector that was set by agreement with VASP.", "The ground state's values with spin–orbit coupling are our DFT code's without it, plus the changes that VASP finds in r²SCAN, since our DFT code can't add it with our PAW files that hold 4f electrons in the core."], "caution": "Some of these results are doubtful; see the notes after them.", "structure": {"cell": {"a": 7.603, "c": 3.966}, "sites": [["Dy", "3f", 0.3985, 0, 0], ["Rh", "1a", 0, 0, 0], ["Rh", "2d", "1/3", "2/3", 0.5], ["Bi", "3g", 0.733, 0, 0.5]], "relaxed_in": "r²SCAN", "starting_structure": "a calculated one from the Materials Project"}, "values": {"electron_phonon_coupling_lambda": null, "superconducting_temperature_without_4f_moments_K": null}, "ground_state": {"method": "r²SCAN", "program": "our DFT code", "energy_above_hull_meV_per_atom": 20, "magnetic_order_without_4f_moments": "none"}, "notes_on_the_results": {"notes": ["No value is given. In r²SCAN it has an imaginary harmonic phonon, of 2.8i meV at q = (0, 0, 0.5) in the reciprocal axes of the cell that is given. The crystal may distort, or be held by its atoms' own motion, or the functional may be wrong. A mode this small can also come from too few k-points. In that phonon, Rh has 90% of the atoms' mean square displacement and Dy 10%. That displacement is 90% along c and 10% in the plane of a and b. Of the mean square motion between Rh and its nearest neighbours (Dy and Bi), 13% is along the bonds and the rest across them. There were 2 runs, in which the phonons' mesh, the k-points and the Fermi surface's mesh stood for supercells of the following widths. At 12, 36 and 95 Å, some phonons came out imaginary between the calculated wavevectors, and λ was 0.51. At 15, 30 and 106 Å, a calculated phonon was imaginary, at 2.8i meV. The last run that gave numbers is the one at 12, 36 and 95 Å.", "The run's numbers follow all the same. They may be far off.", "Coupling: λ = 0.51, with 0.50 states per eV per atom at r²SCAN's Fermi level. The phonons that couple have a logarithmic mean of 8.0 meV and a root mean square of 10.5 meV, so λ⟨ω²⟩ = 57 meV². That product goes inversely as the mass of the atoms that move, so it weighs light atoms most, and compares the strength of scattering only between crystals of like masses. The highest phonon is 22.3 meV.", "Phonons under 7.9 meV give half of λ. By wavevector, the 22% of the zone that couples most strongly gives half. The three lowest of the 27 branches give 37%. By the atoms that move, Dy gives 0.15, Rh gives 0.22 and Bi gives 0.14.", "Transition: the isotropic Eliashberg equations give 0.66 K with an assumed repulsion of μ* = 0.13 at the phonons' root mean square energy, 1.1 K with 0.10 and 0.35 K with 0.16. McMillan's formula gives 0.78 K, and Allen and Dynes's 0.80 K.", "The anisotropic equations, which let the gap vary over the Fermi surface as it can in a clean crystal, and follow the density of states away from the Fermi level, give 1.0 K. At a quarter of that temperature, the middle 90% of the states at the Fermi level have gaps of 0.06 to 0.20 meV, a spread of 106% of their mean.", "The coupling makes the electrons 1 + λ = 1.51 times as heavy, and with that their heat capacity over the temperature is γ = 5.40 mJ/(mol K²) per formula unit. The bands alone give a plasma energy of E = 2.3 eV and a Fermi speed of v = 0.29 × 10⁶ m/s, in the mean over directions. Without defects, the London penetration depth is then ħc√(1 + λ)/E = 108 nm. Mitrović's fit gives a superconducting gap of Δ = 0.101 meV for the isotropic transition, and so a coherence length of ħv/(πΔ(1 + λ)) = 398 nm.", "With an eighth of the points on the mesh for the Fermi surface, λ comes out 2% lower, and the transition within 0.1 K. The full mesh's density of states is within 3% of the converged one. These numbers are from the run at 12, 36 and 95 Å. At q = (0, 0, 0.5) and q = (0.5, 0, 0.5) in the reciprocal axes of the cell that is given, where a distortion would double the primitive cell, the phonons are merely interpolated, so an instability there could be missed. The usual correction of the interpolated phonons, from a finer mesh of k-points, couldn't be had, so they are interpolated plainly, which can put λ a fifth or more off.", "The remaining notes are on the crystal's structure and ground state.", "The crystal lies 20 meV per atom above another structure of this formula, one from our own calculations in space group F-43m."]}, "run_times": {"this_property": ["Our DFT code, r²SCAN single point, 2 runs (9 atoms): 10 s (54 k-points) and 48 s (637 k-points) on 4 vCPUs (Intel Xeon).", "Our DFT code, r²SCAN relaxation (9 atoms, 250 k-points, 2 steps): 22 s on 4 vCPUs (Intel Xeon).", "Our DFT code, r²SCAN DFPT electron–phonon coupling with its ground state, Boltzmann resistivity and Eliashberg equations (9 atoms, 324 k-points, 12-point q-mesh, 6,144-point fine k- and q-mesh): 14 min on 60 vCPUs (Intel Xeon).", "Our DFT code, r²SCAN DFPT electron–phonon coupling with its ground state, Boltzmann resistivity and Eliashberg equations, stopped early after an imaginary phonon (9 atoms, 128 k-points, 16-point q-mesh): 3.0 min on 60 vCPUs (Intel Xeon).", "Together these used 17 vCPU-hours."]}}